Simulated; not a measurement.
{"formula": "Li2BeGeSe4", "space_group": "I-4", "property": "effective masses", "method": {"name": "r²SCAN without spin–orbit coupling or phonons, as the bare bands' conductivity masses, averaged over each edge's carriers at 300 K", "program": "The DFT code and BoltzTraP2 26.3.1", "known_error": "In our tests against HSE06 with spin–orbit coupling, r²SCAN's mean masses were 8% off for the electrons of 12 semiconductors and 13% off for the holes of nine, which were mostly too light."}, "notes": ["A carrier's mass is the harmonic mean over directions.", "The distance to the next band is the least at one k-point, among the states within 0.1 eV of the edge.", "Coordinates of k are in the reciprocal axes of the conventional cell.", "The remaining notes are on the crystal's structure and ground state.", "The gap in r²SCAN is typically 20 to 30% too narrow, by our tests."], "values": {"electron_mass_mₑ": 0.79, "electron_masses_by_direction_mₑ": {"in the ab plane": 0.94, "along c": 0.6}, "electron_density_of_states_mass_mₑ": 0.77, "effective_density_of_conduction_states_at_300_K_per_cm3": 1.7e+19, "conduction_bottom_at": "zone-boundary point k = (0, 0, 1)", "distance_to_the_next_conduction_band_eV": 1.24, "hole_mass_mₑ": 0.72, "hole_masses_by_direction_mₑ": {"in the ab plane": 0.87, "along c": 0.53}, "hole_density_of_states_mass_mₑ": 0.69, "effective_density_of_valence_states_at_300_K_per_cm3": 1.4e+19, "valence_top_at": "Γ", "distance_to_the_next_valence_band_eV": 0.18}, "structure": {"cell": {"a": 5.821, "c": 10.22}, "sites": [["Li", "2a", 0, 0, 0], ["Li", "2c", 0, 0.5, 0.25], ["Be", "2b", 0, 0, 0.5], ["Ge", "2d", 0, 0.5, 0.75], ["Se", "8g", 0.2148, 0.2436, 0.6176]], "relaxed_in": "r²SCAN", "starting_structure": "a calculated one, made by putting other elements into a structure from the Materials Project or the Crystallography Open Database and relaxing it with the learned potential PET-OMat"}, "ground_state": {"method": "r²SCAN", "program": "dft", "energy_above_hull_meV_per_atom": 0, "magnetic_order": "none"}, "run_times": {"this_property": ["r²SCAN single point with band energies, 2 runs (8 atoms, 4×4×4 k-mesh): 13 s (bands at 48 k-points) and 15 s (bands at 120 k-points) on 4 vCPUs (Intel Xeon).", "r²SCAN single point with band energies, 4 runs (8 atoms, 4×4×4 k-mesh): from 8 s (bands at 291 k-points) to 11 s (bands at 320 k-points) on 16 vCPUs (AMD EPYC), summing to 36 s.", "BoltzTraP2, band interpolation and Boltzmann transport (8 atoms, 4 bands, 681 irreducible k-points): 22 s on 4 vCPUs (Intel Xeon).", "Together these used 13 vCPU-minutes."]}}